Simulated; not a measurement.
{"material": "amorphous C₄₁N₃₀Si₂₉ at 2.181 g/cm³", "family": "covalent amorphous films", "design": {"base": "C", "second": "N", "second_percent": 30, "third": "Si", "third_percent": 29, "fourth": null, "fourth_percent": 0, "packing": 71}, "nominal_atomic_percent": {"C": 41.0, "N": 30.0, "Si": 29.0}, "method": "One cell of this glass, which learned potentials quenched from the melt and DFT then relaxed. One cell's values scatter about the glass's. Springs hindered gas molecules from forming while it was hot, and where there is Si they also hinder any O from bonding to C or H. The density is an input. So fast a quench leaves far more dangling bonds than a real film has, and the composition may really crystallise or unmix. VASP then calculated the cells in r²SCAN+rVV10 at one k-point, without spin. A cell counts as relaxed if no force is over 0.15 eV/Å. A learned potential proposes how the ions follow a strain or a field, and directions in which it slides are pinned. That can leave one cell's modulus a fifth too high. The moduli are Voigt's averages, an upper bound. Neighbours are counted within 0.4 Å of the sum of their covalent radii but not across four-membered rings, and their means are over the atoms other than hydrogen. The mean bond length averages each kind of bond's median, and leaves out bonds to hydrogen. The formation energy is from the elements' crystals and molecules, whose runs had their own cutoff and k-meshes, with no correction. The electrons' responses are plain r²SCAN's. The spectrum is of independent electrons on a finer mesh, with the empty bands raised by HSE06's shift. The index is at 633 nm, from ε∞ in a finite field, with that spectrum's dispersion. A defect's absorption can pull a cell's index below √ε∞.", "check_against_measurements": {"summary": "Against measurements on deposited films, at their measured densities, this method's mean error, and its root-mean-square error in a change, were: Young's modulus 15% high and 31% (9 cases, and 4 with no value); index 31% high and 76% (10 cases, and 7 with no value); dielectric constant κ 4% low and 23% (13 cases, and 1 with no value). Over amorphous materials of all sorts, they were 1% high and 2% for 50 bond lengths, and 1% high and 13% for 53 coordination numbers. The index did no better than predicting no change. No formation energy or thermal conductivity was compared.", "properties": {"Young's modulus": {"bar": "missed, with an error in a change of 31%, against a bar of 22% and 143% for predicting no change", "least_change_taken_as_resolved": "37%"}, "dielectric constant κ": {"bar": "missed, with an error in a change of 23%, against a bar of 15% and 40% for predicting no change", "least_change_taken_as_resolved": "27%"}, "mean bond length": {"bar": "missed, with an error in a change of 2.7% among films, against a bar of 2% and 22% for predicting no change", "least_change_taken_as_resolved": "4%"}, "mean coordination number": {"bar": "missed, with an error in a change of 13% (15% among films), against a bar of 10% and 69% for predicting no change", "least_change_taken_as_resolved": "17%"}}, "failed": {"refractive index": "an error in a change of 76%, against a bar of 3.5% and 18% for predicting no change"}}, "atoms_in_the_cell": {"C": 41, "N": 30, "Si": 29}, "density_g_per_cm3": 2.181, "youngs_modulus_gpa": 134.516, "mean_coordination": 3.14, "mean_bond_length_angstrom": 1.686, "formation_energy_ev_per_atom": -0.101, "pressure_gpa": -2.699, "bulk_modulus_gpa": 95.996, "shear_modulus_gpa": 53.107, "hse06_gap_between_levels_at_gamma_ev": 0.558, "failures": ["It gave no response to a field. Its gap in r²SCAN is under 0.25 eV, which is too narrow for a finite field."], "structure_from_the_learned_potential": {"cubic_cell_side_angstrom": 10.956, "positions_angstrom": {"C": [[1.94, 3.127, 4.062], [9.803, 3.491, 1.769], [8.59, 2.391, 9.735], [7.273, 3.68, 1.013], [7.182, 2.18, 9.973], [10.17, 5.413, 8.141], [3.783, 5.203, 6.45], [10.556, 10.547, 0.945], [7.377, 6.514, 7.02], [10.476, 2.871, 7.676], [2.734, 7.152, 5.601], [2.157, 6.476, 3.426], [9.045, 5.771, 8.991], [8.026, 10.632, 7.16], [3.044, 0.154, 4.042], [7.922, 0.727, 8.244], [9.237, 10.16, 6.565], [3.841, 5.16, 5.039], [0.043, 0.569, 1.906], [1.373, 10.206, 7.158], [3.367, 1.366, 3.786], [6.485, 2.966, 0.066], [3.223, 2.709, 3.731], [3.09, 6.462, 6.779], [10.386, 4.149, 7.294], [10.196, 0.802, 3.19], [1.235, 8.056, 10.692], [8.708, 3.512, 0.886], [8.642, 8.844, 0.804], [2.491, 9.657, 7.037], [9.294, 3.258, 10.52], [9.009, 1.517, 8.665], [2.394, 6.285, 2.108], [9.448, 9.825, 0.93], [0.734, 3.414, 4.319], [6.762, 10.018, 6.923], [6.744, 1.268, 8.962], [0.207, 6.433, 8.132], [10.292, 1.583, 7.988], [5.663, 9.488, 6.995], [3.054, 6.293, 4.556]], "N": [[4.961, 1.644, 6.636], [9.143, 3.314, 4.713], [6.772, 7.195, 9.757], [1.067, 1.336, 1.811], [7.857, 6.874, 6.031], [7.818, 6.556, 1.469], [7.094, 3.89, 6.526], [4.204, 10.929, 8.891], [6.053, 3.137, 4.327], [9.325, 6.886, 9.818], [1.83, 0.118, 10.31], [5.192, 5.117, 2.468], [2.678, 4.915, 8.945], [3.71, 1.494, 0.326], [10.663, 9.536, 9.101], [9.807, 10.829, 3.937], [0.782, 5.241, 0.13], [7.619, 5.369, 3.826], [10.256, 5.939, 4.813], [2.772, 9.946, 4.3], [4.223, 6.819, 0.18], [8.785, 8.124, 3.871], [1.309, 2.897, 10.614], [3.611, 4.2, 0.44], [4.406, 2.869, 9.007], [3.816, 9.564, 0.51], [3.998, 8.102, 9.038], [10.659, 7.103, 2.241], [0.354, 8.558, 4.808], [5.447, 5.418, 8.81]], "Si": [[10.416, 4.302, 5.395], [3.591, 10.878, 10.518], [7.992, 7.383, 10.879], [5.918, 2.786, 6.042], [0.931, 6.715, 1.032], [4.161, 9.466, 8.011], [8.649, 6.54, 4.53], [7.127, 5.837, 8.691], [4.201, 4.393, 8.18], [9.735, 9.393, 4.835], [10.821, 7.766, 9.344], [5.081, 6.897, 9.667], [1.961, 1.506, 0.334], [5.005, 1.393, 8.288], [3.96, 5.618, 1.355], [10.094, 2.728, 3.404], [4.675, 4.047, 3.801], [4.572, 2.899, 10.769], [0.684, 9.881, 10.532], [9.02, 7.666, 2.194], [3.26, 8.228, 10.706], [10.9, 3.725, 0.292], [10.628, 10.632, 7.718], [0.373, 7.026, 3.878], [1.934, 6.087, 8.035], [6.938, 5.199, 2.188], [2.168, 4.363, 10.476], [7.535, 3.95, 4.862], [1.997, 8.845, 5.336]]}}, "structure_relaxed_by_dft": {"cubic_cell_side_angstrom": 10.956, "positions_angstrom": {"C": [[1.903, 3.229, 4.119], [9.791, 3.495, 1.706], [8.615, 2.353, 9.694], [7.265, 3.697, 0.98], [7.202, 2.165, 9.936], [10.205, 5.37, 8.173], [3.787, 5.286, 6.49], [10.607, 10.503, 0.968], [7.405, 6.473, 7.032], [10.559, 2.827, 7.682], [2.682, 7.225, 5.655], [2.132, 6.519, 3.433], [9.084, 5.696, 9.018], [8.051, 10.616, 7.122], [2.918, 0.256, 4.188], [7.93, 0.717, 8.198], [9.254, 10.141, 6.542], [3.797, 5.231, 5.055], [0.05, 0.575, 1.892], [1.436, 10.032, 7.002], [3.311, 1.446, 3.867], [6.497, 2.962, 0.024], [3.183, 2.804, 3.777], [3.118, 6.543, 6.83], [10.369, 4.1, 7.321], [10.158, 0.802, 3.13], [1.291, 8.034, 10.677], [8.695, 3.551, 0.826], [8.65, 8.855, 0.777], [2.625, 9.742, 7.276], [9.301, 3.25, 10.474], [9.019, 1.496, 8.606], [2.376, 6.273, 2.126], [9.5, 9.804, 0.912], [0.667, 3.433, 4.32], [6.8, 9.993, 6.879], [6.756, 1.255, 8.927], [0.223, 6.413, 8.102], [10.353, 1.531, 7.98], [5.708, 9.445, 6.978], [2.989, 6.355, 4.596]], "N": [[4.936, 1.633, 6.635], [9.077, 3.301, 4.68], [6.81, 7.179, 9.727], [1.058, 1.374, 1.804], [7.881, 6.91, 6.061], [7.791, 6.571, 1.446], [7.059, 3.914, 6.519], [4.271, 10.906, 8.948], [5.988, 3.156, 4.335], [9.371, 6.873, 9.84], [1.854, 0.107, 10.315], [5.185, 5.132, 2.474], [2.699, 4.928, 8.957], [3.715, 1.485, 0.346], [10.719, 9.511, 9.086], [9.677, 10.857, 3.864], [0.795, 5.231, 0.128], [7.581, 5.385, 3.816], [10.21, 5.933, 4.793], [2.722, 10.031, 4.44], [4.251, 6.792, 0.204], [8.726, 8.127, 3.829], [1.309, 2.888, 10.565], [3.61, 4.182, 0.454], [4.387, 2.855, 9.008], [3.83, 9.539, 0.546], [4.1, 8.084, 9.089], [10.639, 7.095, 2.204], [0.265, 8.574, 4.709], [5.498, 5.365, 8.854]], "Si": [[10.332, 4.292, 5.411], [3.607, 10.861, 10.568], [8.026, 7.395, 10.845], [5.891, 2.784, 6.046], [0.932, 6.716, 1.016], [4.29, 9.431, 8.085], [8.6, 6.563, 4.529], [7.18, 5.773, 8.712], [4.215, 4.401, 8.205], [9.656, 9.394, 4.754], [10.85, 7.734, 9.328], [5.133, 6.853, 9.703], [1.962, 1.513, 0.325], [5.008, 1.391, 8.297], [3.948, 5.603, 1.369], [10.065, 2.75, 3.367], [4.635, 4.102, 3.808], [4.572, 2.886, 10.777], [0.732, 9.838, 10.538], [8.999, 7.665, 2.158], [3.301, 8.201, 10.721], [10.906, 3.729, 0.236], [10.692, 10.582, 7.698], [0.329, 7.011, 3.84], [1.939, 6.08, 8.025], [6.919, 5.219, 2.165], [2.184, 4.355, 10.469], [7.48, 3.966, 4.834], [1.827, 8.873, 5.366]]}}, "run_times": ["melt and quenches on learned NEPs in LAMMPS, and an anneal on PET-MAD-S 1.6, 6 runs (100 atoms): 3,626 to 5,332 s each on 4 vCPUs (AMD EPYC).", "r²SCAN+rVV10 relaxation in VASP, 5 runs (100 atoms): 300 to 1,509 s each on 16 vCPUs (AMD EPYC, Intel Xeon).", "r²SCAN response to a field in VASP, with no result, 2 runs: 53 to 62 s each on 16 vCPUs (AMD EPYC, Intel Xeon).", "r²SCAN+rVV10 elastic constants in VASP, 5 runs (100 atoms): 916 to 1,699 s each on 16 vCPUs (AMD EPYC).", "HSE06 levels in VASP, 3 runs (100 atoms): 74 to 474 s each on 16 vCPUs (AMD EPYC, Intel Xeon).", "r²SCAN optical spectrum in VASP, 3 runs (100 atoms): 425 to 655 s each on 16 vCPUs (AMD EPYC).", "r²SCAN response to a field in VASP (100 atoms): 2,071 s on 16 vCPUs (AMD EPYC).", "r²SCAN response to a field in VASP (again, by damped steps, as the Born charges had missed their sum rule) (100 atoms): 4,041 s on 16 vCPUs (Intel Xeon).", "r²SCAN+rVV10 force constants in VASP (100 atoms): 652 s on 16 vCPUs (AMD EPYC)."]}